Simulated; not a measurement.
{"formula": "BaSrMgSb2", "space_group": "Cmc2_1", "property": "band gap under pressure", "method": {"name": "r²SCAN+rVV10, from cells of slightly less and more volume with the shape and atoms relaxed, at 0 K", "program": "dft", "known_error": "In our tests of r²SCAN on nine mostly stiff crystals without moments, the gap's dE/d ln V was on average 1.0 eV from the measured one and its dE/dP 7 meV per GPa, though a soft crystal's error per GPa can be many times that."}, "notes": ["The slopes leave out spin–orbit coupling, which can change them.", "The remaining notes are on the crystal's structure and ground state.", "Without spin–orbit coupling, a narrow gap in r²SCAN+rVV10 of a compound of Sb, Te, Hg or Tl can be too wide as well as too narrow.", "With spin–orbit coupling a gap in r²SCAN+rVV10 is usually too narrow, so it needn't be nearer the real one than the gap without."], "structure": {"cell": {"a": 4.859, "b": 18.619, "c": 7.819}, "sites": [["Ba", "4a", 0, 0.2013, 0], ["Sr", "4a", 0, 0.0248, 0.3027], ["Mg", "4a", 0, 0.4072, 0.1441], ["Sb", "4a", 0, 0.1652, 0.5544], ["Sb", "4a", 0, 0.4401, 0.5157]], "relaxed_in": "r²SCAN+rVV10", "starting_structure": "a calculated one, made by putting other elements into a structure from the Materials Project or the Crystallography Open Database and relaxing it with the learned potential PET-OMat"}, "values": {"gap_slope_with_pressure_meV_per_GPa": -122, "gap_slope_with_log_volume_eV": 3.81, "least_direct_gap_slope_with_log_volume_eV": 3.17, "hydrostatic_bulk_modulus_GPa": 31.2}, "ground_state": {"method": "r²SCAN+rVV10", "program": "dft", "energy_above_hull_meV_per_atom": 0, "band_gap_eV": 0.83, "band_gap_with_spin_orbit_eV": 0.7, "magnetic_order": "none"}, "notes_on_the_results": {"notes": ["With 2% less and more volume (steps of 0.02 in ln V), and the shape and atoms relaxed, the pressure changes by +0.64 and −0.60 GPa, which is a bulk modulus of 31.2 GPa. Each 1% of volume changes a by 0.13%, b by 0.21% and c by 0.66%.", "The r²SCAN+rVV10 gap changes by −78 meV when squeezed and by +75 meV when stretched, so dE/d ln V is 3.81 eV and dE/dP is −122.1 meV per GPa.", "The least direct gap changes by −65 meV when squeezed and by +62 meV when stretched, so its dE/d ln V is 3.17 eV and its dE/dP is −101.4 meV per GPa."]}, "run_times": {"this_property": ["r²SCAN+rVV10 relaxation in a fixed cell, 8 runs (10 atoms, 144 k-points): from 14 s (1 step) to 49 s (3 steps) on 16 vCPUs, summing to 3.3 min.", "r²SCAN+rVV10 single point with band energies, 3 runs (10 atoms, bands at 17 k-points): from 32 s (60 k-points) to 37 s (80 k-points) on 4 vCPUs (AMD EPYC), summing to 1.8 min.", "Together these used 60 vCPU-minutes."]}}